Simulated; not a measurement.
{"formula": "Cr2MnPt9", "space_group": "P4/mmm", "property": "Bader charges", "method": {"name": "r²SCAN, with Bader's analysis of the density", "program": "our DFT code", "known_error": "In our tests on over 100 crystals, our DFT code's and VASP's mean charges of an element differed by 0.01 e in the median, and by about 0.3 e at most, in perchlorates, where our DFT code's match a calculation with all the electrons."}, "notes": ["A Bader charge is not an oxidation state: in a salt it's usually smaller, and in an alloy it also counts how the atoms share the space.", "Our own script averages the atoms' charges, and gives any maximum of the density on a bond between two like atoms of a non-metal or metalloid to those atoms.", "Electrons between the atoms, as in an electride, count as an atom's unless the density has a maximum there.", "The values leave out spin–orbit coupling.", "The remaining notes are on the crystal's structure and ground state.", "A non-collinear magnetic order, of which none was calculated, may be lower.", "r²SCAN can give a metal moments that are too large, or that the real one lacks, and can choose the wrong order."], "caution": "The crystal's structure or ground state is in some doubt; see the notes after the results.", "values": {"mean_charges_e": {"Cr": 1.19, "Mn": 1.12, "Pt": -0.39}, "mean_basin_volumes_Å3": {"Cr": 9.4, "Mn": 9.6, "Pt": 16.7}}, "structure": {"cell": {"a": 3.906, "c": 11.698}, "sites": [["Cr", "2g", 0, 0, 0.3342], ["Mn", "1a", 0, 0, 0], ["Pt", "1c", 0.5, 0.5, 0], ["Pt", "2e", 0, 0.5, 0.5], ["Pt", "2h", 0.5, 0.5, 0.3337], ["Pt", "4i", 0, 0.5, 0.1679]], "relaxed_in": "r²SCAN", "starting_structure": "a calculated one from the Alexandria database"}, "ground_state": {"method": "r²SCAN", "program": "our DFT code", "energy_above_hull_meV_per_atom": 0, "magnetic_order": "antiferromagnetic"}, "notes_on_the_results": {"notes": ["The remaining notes are on the crystal's structure and ground state.", "In its magnetic order, a distortion strains the crystal by up to 0.2% and shifts atoms by up to 0.03 Å, which is averaged out in the structure that is given."]}, "run_times": {"this_property": ["Our DFT code, r²SCAN single point with Bader charges (48 atoms, 256 k-points, spin-polarised): 8.8 min on 32 vCPUs (AMD EPYC)."]}}